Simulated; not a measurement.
{"material": "amorphous Si₆₈Li₂₁Y₁₁ oxide", "family": "silicate glasses and oxynitrides", "design": {"base": "Si", "second": "Y", "second_percent": 11, "third": "Li", "third_percent": 21, "fourth": null, "fourth_percent": 0, "nitrogen": 0}, "nominal_atomic_percent": {"Li": 7.98, "O": 61.98, "Si": 25.86, "Y": 4.18}, "method": "One cell of this glass, which learned potentials quenched from the melt and DFT then relaxed. One cell's values scatter about the glass's. Springs kept the hot anions from pairing. So fast a quench leaves more disorder than a real glass has, and the composition may really crystallise or unmix. VASP then calculated the cells in r²SCAN+rVV10 at one k-point, without spin. A learned potential proposes how the ions follow a strain or a field, and directions in which it slides are pinned. That can leave one cell's modulus a fifth too high. The moduli are Voigt's averages, an upper bound. Neighbours are counted within 1.32 times the cation's usual distance to its three nearest anions, and their means are over the cations. The mean bond length averages each kind of bond's median. The formation energy is from the elements' crystals and molecules, with no correction. The electrons' responses are plain r²SCAN's. The spectrum is of independent electrons on a finer mesh, with the empty bands raised by HSE06's shift. Tauc's line is fitted where α is 30,000 to 200,000 per cm, and no gap is given where it ends well below the cells' lowest transitions. The index is at 633 nm, from ε∞ in a finite field, with that spectrum's dispersion.", "check_against_measurements": {"summary": "Against measurements on dense films and bulk glasses of oxides and oxynitrides, this method's mean error, and its root-mean-square error in a change, were: density 1% low and 5% (45 cases); Young's modulus 18% low and 21% (29 cases); index 1% high and 3% (34 cases); dielectric constant κ 3% low and 37% (76 cases); Tauc gap 13% low and 23% (31 cases, and 1 with no value). Over amorphous materials of all sorts, they were 1% high and 2% for 50 bond lengths, and 1% high and 13% for 53 coordination numbers. No formation energy or thermal conductivity was compared.", "properties": {"density": {"bar": "met", "least_change_taken_as_resolved": "12%"}, "Young's modulus": {"bar": "missed, with an error in a change of 21% (23% among films), against a bar of 11% and 64% for predicting no change", "least_change_taken_as_resolved": "26%"}, "refractive index": {"bar": "missed, with an error in a change of 4.1% among films, against a bar of 3.5% and 19% for predicting no change", "least_change_taken_as_resolved": "7%"}, "dielectric constant κ": {"bar": "missed, with an error in a change of 37% (45% among films), against a bar of 15% and 90% for predicting no change", "least_change_taken_as_resolved": "57%"}, "Tauc gap": {"bar": "missed, with an error in a change of 23%, against a bar of 9% and 39% for predicting no change", "least_change_taken_as_resolved": "26%"}, "mean bond length": {"bar": "missed, with an error in a change of 2.7% among films, against a bar of 2% and 22% for predicting no change", "least_change_taken_as_resolved": "4%"}, "mean coordination number": {"bar": "missed, with an error in a change of 13% (15% among films), against a bar of 10% and 69% for predicting no change", "least_change_taken_as_resolved": "17%"}}}, "atoms_in_the_cell": {"Li": 8, "O": 62, "Si": 26, "Y": 4}, "density_g_per_cm3": 2.676, "youngs_modulus_gpa": 73.749, "mean_coordination": 4.184, "mean_bond_length_angstrom": 1.8, "formation_energy_ev_per_atom": -2.985, "static_dielectric_constant": 5.768, "refractive_index": 1.563, "tauc_gap_ev": 6.669, "bulk_modulus_gpa": 41.632, "shear_modulus_gpa": 30.607, "electronic_dielectric_constant": 2.411, "hse06_gap_between_levels_at_gamma_ev": 5.754, "failures": [], "structure_from_the_learned_potential": {"cubic_cell_side_angstrom": 11.018, "positions_angstrom": {"Li": [[10.28, 7.119, 6.525], [0.725, 1.619, 9.686], [2.87, 0.194, 6.454], [2.931, 7.873, 0.576], [8.429, 4.983, 5.603], [6.193, 2.991, 1.09], [2.762, 5.58, 6.236], [3.892, 6.586, 8.95]], "O": [[3.862, 9.398, 7.433], [10.362, 0.863, 10.728], [10.547, 5.937, 1.275], [10.166, 8.224, 2.486], [8.062, 6.697, 2.286], [3.685, 7.693, 5.262], [2.215, 3.142, 2.589], [5.438, 7.3, 7.186], [0.962, 10.871, 6.41], [7.73, 5.883, 7.493], [1.008, 7.672, 0.006], [5.199, 3.381, 7.402], [8.984, 7.706, 0.09], [7.435, 2.338, 2.657], [2.975, 1.741, 0.372], [6.136, 3.47, 9.918], [7.127, 4.743, 3.621], [1.155, 1.441, 4.262], [7.194, 0.875, 10.833], [2.801, 10.778, 9.55], [3.881, 1.01, 2.733], [1.167, 3.378, 8.712], [2.313, 6.177, 1.66], [0.449, 10.312, 1.59], [10.898, 10.111, 4.138], [7.797, 1.064, 7.151], [6.707, 4.97, 0.916], [7.317, 8.013, 8.994], [0.491, 3.576, 6.231], [4.566, 1.563, 9.249], [8.967, 9.777, 9.705], [3.937, 4.325, 5.3], [0.036, 1.928, 1.927], [3.614, 8.198, 9.834], [1.661, 5.471, 4.672], [10.544, 1.635, 8.123], [10.073, 5.668, 5.451], [5.291, 6.353, 2.694], [10.237, 8.921, 7.287], [9.54, 3.947, 7.923], [9.893, 1.091, 5.453], [4.775, 10.826, 0.232], [1.274, 8.328, 5.783], [3.595, 4.0, 9.511], [3.042, 10.153, 4.831], [1.346, 5.07, 10.534], [5.744, 2.607, 4.707], [5.858, 5.976, 9.418], [6.815, 9.251, 0.282], [2.394, 5.789, 8.113], [4.558, 3.464, 1.866], [10.128, 6.464, 8.52], [8.18, 2.963, 5.2], [8.279, 5.074, 9.895], [1.491, 9.085, 8.327], [1.76, 8.524, 3.218], [7.606, 0.517, 4.449], [5.696, 9.483, 5.519], [10.914, 3.776, 3.74], [9.096, 0.265, 2.085], [3.926, 1.563, 5.974], [6.49, 10.946, 2.231]], "Si": [[1.066, 6.186, 0.665], [0.339, 9.256, 2.83], [3.057, 9.291, 8.865], [4.832, 3.124, 8.955], [2.463, 8.677, 4.704], [7.94, 8.712, 10.312], [0.683, 9.332, 6.895], [3.777, 0.74, 10.397], [7.772, 0.726, 2.831], [10.497, 0.579, 1.261], [4.733, 8.521, 6.292], [8.343, 1.366, 5.712], [6.715, 5.783, 2.381], [6.346, 10.784, 0.577], [0.282, 4.744, 5.029], [0.794, 2.591, 3.166], [9.454, 7.095, 1.578], [2.105, 4.646, 9.165], [3.476, 2.28, 1.893], [0.233, 0.389, 5.036], [6.737, 4.917, 10.326], [7.083, 3.198, 4.015], [4.591, 3.016, 5.894], [9.01, 5.357, 8.463], [10.945, 3.11, 7.66], [6.585, 6.832, 8.201]], "Y": [[10.692, 8.291, 9.463], [4.902, 0.246, 4.429], [8.733, 0.867, 9.155], [3.443, 5.151, 3.214]]}}, "structure_relaxed_by_dft": {"cubic_cell_side_angstrom": 10.981, "positions_angstrom": {"Li": [[10.174, 7.133, 6.494], [0.755, 1.587, 9.623], [2.894, 0.159, 6.475], [2.919, 7.848, 0.598], [8.345, 5.01, 5.534], [6.219, 2.906, 1.038], [2.757, 5.609, 6.202], [3.901, 6.54, 8.935]], "O": [[3.846, 9.365, 7.405], [10.339, 0.876, 10.68], [10.506, 5.9, 1.293], [10.126, 8.209, 2.481], [8.029, 6.69, 2.309], [3.658, 7.635, 5.254], [2.211, 3.155, 2.572], [5.412, 7.266, 7.165], [0.982, 10.835, 6.395], [7.705, 5.841, 7.459], [0.989, 7.651, 0.028], [5.206, 3.371, 7.378], [8.942, 7.667, 0.095], [7.425, 2.32, 2.642], [2.944, 1.752, 0.364], [6.129, 3.45, 9.899], [7.084, 4.731, 3.62], [1.179, 1.473, 4.262], [7.157, 0.887, 10.832], [2.77, 10.739, 9.51], [3.843, 0.999, 2.72], [1.197, 3.342, 8.663], [2.318, 6.139, 1.638], [0.468, 10.279, 1.56], [10.891, 10.099, 4.111], [7.774, 1.068, 7.138], [6.684, 4.967, 0.929], [7.306, 7.986, 8.954], [0.493, 3.596, 6.201], [4.534, 1.56, 9.208], [8.935, 9.762, 9.697], [3.918, 4.315, 5.292], [0.024, 1.922, 1.937], [3.61, 8.161, 9.811], [1.646, 5.492, 4.64], [10.536, 1.595, 8.066], [10.012, 5.676, 5.422], [5.256, 6.364, 2.7], [10.181, 8.92, 7.269], [9.52, 3.901, 7.924], [9.879, 1.106, 5.429], [4.736, 10.791, 0.235], [1.246, 8.29, 5.757], [3.601, 4.014, 9.485], [3.032, 10.095, 4.816], [1.316, 5.047, 10.482], [5.72, 2.59, 4.687], [5.84, 5.955, 9.392], [6.767, 9.209, 0.283], [2.381, 5.779, 8.072], [4.576, 3.439, 1.853], [10.105, 6.441, 8.472], [8.153, 2.962, 5.187], [8.265, 5.059, 9.871], [1.484, 9.028, 8.296], [1.757, 8.476, 3.189], [7.595, 0.511, 4.445], [5.681, 9.437, 5.481], [10.863, 3.786, 3.719], [9.067, 0.233, 2.068], [3.909, 1.549, 5.965], [6.454, 10.889, 2.245]], "Si": [[1.051, 6.153, 0.664], [0.348, 9.231, 2.806], [3.042, 9.249, 8.838], [4.828, 3.12, 8.93], [2.443, 8.621, 4.683], [7.907, 8.686, 10.283], [0.672, 9.301, 6.873], [3.744, 0.742, 10.359], [7.75, 0.704, 2.825], [10.465, 0.579, 1.249], [4.714, 8.483, 6.263], [8.329, 1.369, 5.699], [6.68, 5.781, 2.388], [6.304, 10.743, 0.592], [0.266, 4.76, 5.006], [0.793, 2.605, 3.156], [9.418, 7.067, 1.586], [2.101, 4.629, 9.126], [3.465, 2.28, 1.88], [0.262, 0.406, 5.022], [6.723, 4.905, 10.306], [7.057, 3.181, 3.996], [4.577, 3.001, 5.88], [8.993, 5.324, 8.431], [10.927, 3.083, 7.621], [6.569, 6.802, 8.168]], "Y": [[10.649, 8.261, 9.434], [4.884, 0.233, 4.403], [8.707, 0.891, 9.131], [3.433, 5.145, 3.211]]}}, "run_times": ["melt and quench on the learned potential PET-MAD-S 1.6, 6 runs (97 to 100 atoms): 6,962 to 7,496 s each on 4 vCPUs (AMD EPYC).", "r²SCAN+rVV10 relaxation in VASP, 6 runs (97 to 100 atoms): 300 to 1,034 s each on 16 vCPUs (AMD EPYC, Intel Xeon).", "r²SCAN response to a field in VASP, 4 runs (100 atoms): 762 to 1,890 s each on 16 vCPUs (AMD EPYC, Intel Xeon).", "r²SCAN+rVV10 force constants in VASP, 4 runs (100 atoms): 410 to 796 s each on 16 vCPUs (Intel Xeon).", "r²SCAN+rVV10 elastic constants in VASP, 6 runs (97 to 100 atoms): 619 to 1,078 s each on 16 vCPUs (Intel Xeon).", "HSE06 levels in VASP, 4 runs (100 atoms): 94 to 136 s each on 16 vCPUs (AMD EPYC, Intel Xeon).", "r²SCAN optical spectrum in VASP, 4 runs (100 atoms): 370 to 828 s each on 16 vCPUs (AMD EPYC, Intel Xeon)."]}